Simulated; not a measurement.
{"formula": "C9H14O5", "space_group": "P2_1", "property": "orbital make-up of the electronic states", "method": {"name": "r²SCAN+rVV10, with Löwdin's projections of the states", "program": "our DFT code", "known_error": "In our tests on 61 crystals, our DFT code and VASP agreed within 0.05 eV on a centre and 1 point on a share nine times in ten, but another choice of orbitals often changes a share by 10 to 60% of itself, and typically moves a centre by 0.1 eV, or by 0.3 for an early metal's d and 0.7 for a metal's p."}, "notes": ["Our DFT code projects the states on free atoms' orbitals, made orthogonal by Löwdin's method, and our own script averages over energy, so counts and shares are approximate.", "A shell's centre is the mean energy of the middle 80% of its filled states, over all its element's atoms, and its marks are the means around their 10% and 90% points. Its count includes its share of the bonds, so a formally empty shell has one too.", "Energies are from the valence-band top, and states are counted down to −12 eV. A shell may have gaps between its marks, so its centre is a mean and needn't be a level. Weight in a distant band can pull a mark far out, and the centre too.", "The shares of the highest filled and the lowest empty state are means over any states that are degenerate with them. Those within 0.3 eV can differ, since a flatter band nearby can outweigh that state.", "The rest of the states lies in shells that aren't named, such as most elements' outer s, or in no orbital, as between the atoms.", "The remaining notes are on the crystal's structure and ground state.", "In a crystal of molecules, the gap in r²SCAN+rVV10 was typically 35 to 45% narrower than by G₀W₀ in our tests."], "caution": "Some of these results are doubtful; see the notes after them.", "structure": {"cell": {"a": 7.537, "b": 6.154, "c": 10.347, "beta": 102}, "sites": [["C", "2a", 0.0342, 0, 0.1296], ["C", "2a", 0.0904, 0.1963, 0.2157], ["C", "2a", 0.2221, 0.4593, 0.4689], ["C", "2a", 0.2392, 0.2219, 0.4338], ["C", "2a", 0.2833, 0.0751, 0.5526], ["C", "2a", 0.2919, 0.2577, 0.2263], ["C", "2a", 0.3443, 0.8895, 0.1457], ["C", "2a", 0.3828, 0.1315, 0.1311], ["C", "2a", 0.4154, 0.6762, 0.8431], ["H", "2a", 0.0006, 0.0447, 0.0255], ["H", "2a", 0.0003, 0.3321, 0.1772], ["H", "2a", 0.081, 0.4195, 0.8434], ["H", "2a", 0.119, 0.4789, 0.5279], ["H", "2a", 0.1844, 0.5598, 0.3803], ["H", "2a", 0.1765, 0.0861, 0.6091], ["H", "2a", 0.295, 0.9076, 0.5214], ["H", "2a", 0.3092, 0.431, 0.209], ["H", "2a", 0.3519, 0.5171, 0.5258], ["H", "2a", 0.3544, 0.5917, 0.9157], ["H", "2a", 0.3496, 0.6222, 0.7445], ["H", "2a", 0.3826, 0.2085, 0.9458], ["H", "2a", 0.4107, 0.1249, 0.6163], ["H", "2a", 0.394, 0.8508, 0.8504], ["O", "2a", 0.0772, 0.1461, 0.3476], ["O", "2a", 0.1743, 0.8333, 0.1474], ["O", "2a", 0.2927, 0.1931, 0.001], ["O", "2a", 0.3747, 0.1953, 0.3569], ["O", "2a", 0.4577, 0.7465, 0.1542]], "relaxed_in": "r²SCAN+rVV10", "starting_structure": "a measured one from the Crystallography Open Database"}, "values": {"filled_shells": {"C 2p": {"electrons_per_atom": 2.7, "centre_eV": -4.79, "lower_mark_eV": -8.9, "upper_mark_eV": -2.0}, "H 1s": {"electrons_per_atom": 0.7, "centre_eV": -4.8, "lower_mark_eV": -10.0, "upper_mark_eV": -2.2}, "O 2p": {"electrons_per_atom": 4.5, "centre_eV": -3.67, "lower_mark_eV": -8.3, "upper_mark_eV": -0.5}}, "shares_within_0.3_eV_of_the_valence_band_top_percent": {"O 2p": 67, "C 2p": 22, "H 1s": 8, "the rest": 4}, "shares_within_0.3_eV_of_the_conduction_band_bottom_percent": {"C 2p": 54, "O 2p": 36, "H 1s": 4, "the rest": 7}, "shares_of_the_highest_filled_state_percent": {"O 2p": 66, "C 2p": 23, "H 1s": 8, "the rest": 4}, "shares_of_the_lowest_empty_state_percent": {"C 2p": 54, "O 2p": 34, "H 1s": 5, "the rest": 7}}, "ground_state": {"method": "r²SCAN+rVV10", "program": "our DFT code", "energy_above_hull_meV_per_atom": 191, "magnetic_order": "none"}, "notes_on_the_results": {"notes": ["What a shell has below the lowest energy that is counted, as in the 2s bands of N, O and F, is left out, so its count can be short. That limit may run through a band here, so the marks and centres of H 1s may depend on it.", "The remaining notes are on the crystal's structure and ground state.", "Its volume ends 5% smaller than in the measured structure from which it began. The calculation leaves out thermal and zero-point expansion."]}, "run_times": {"this_property": ["Our DFT code, r²SCAN+rVV10 single point with density of states (56 atoms, 48 k-points, 432-point k-mesh for the density of states): 4.3 min on 16 vCPUs (Intel Xeon)."]}}